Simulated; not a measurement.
{"formula": "Ni2AuSn2Sb2", "space_group": "R-3m", "property": "plasma frequency and Fermi velocity", "method": {"name": "r²SCAN", "program": "The DFT code and BoltzTraP2 26.3.1", "known_error": "In our tests on 28 metals, its plasma frequencies missed the measured ones by 13% in the median and were mostly too high, most of all in the magnets Fe and FeSn, at 1.7 and 2.6 times the measured."}, "notes": ["BoltzTraP2 interpolated the bands from 438 irreducible k-points. The sums over the Fermi surface are at 300 K, without spin–orbit coupling. The plasma frequency is Drude's, unscreened. All electrons are taken to have one mean free path λ, which isn't calculated. Correlations that make electrons heavier are left out."], "values": {"plasma_frequency_eV": 5.49, "rms_fermi_velocity_1e5_m_per_s": 7.26, "resistivity_times_mean_free_path_1e-16_ohm_m2": 12.6, "lowest_plasma_frequency_eV": 4.77, "highest_plasma_frequency_eV": 5.82, "resistivity_times_mean_free_path_along_best_axis_1e-16_ohm_m2": 11.4, "resistivity_times_mean_free_path_along_worst_axis_1e-16_ohm_m2": 16.1}, "structure": {"cell": {"a": 4.304, "c": 26.498}, "sites": [["Ni", "6c", 0, 0, 0.1025], ["Au", "3a", 0, 0, 0], ["Sn", "6c", 0, 0, 0.3864], ["Sb", "6c", 0, 0, 0.2032]], "relaxed_in": "r²SCAN", "starting_structure": "a calculated one, made by putting other elements into a structure from the Materials Project or the Crystallography Open Database and relaxing it with the learned potential PET-OMat"}, "ground_state": {"method": "r²SCAN", "program": "dft", "energy_above_hull_meV_per_atom": 61, "magnetic_order": "none"}, "notes_on_the_results": {"notes": ["The plasma frequency is 5.82 eV in the ab plane and 4.77 along c, with a root mean square of 5.49. On their own k-mesh, these sums have 0.44 states per eV and atom at the Fermi level.", "The resistivity times λ is 11.4 × 10⁻¹⁶ Ω m² in the ab plane and 16.1 along c, with a harmonic mean of 12.6."]}, "run_times": {"this_property": ["r²SCAN single point with band energies, 2 runs (7 atoms, 392 k-points): 14 s (bands at 66 k-points) and 19 s (bands at 144 k-points) on 4 vCPUs (AMD EPYC).", "r²SCAN single point with band energies, 3 runs (7 atoms, 392 k-points): from 14 s to 16 s (both of those: bands at 320 k-points) on 16 vCPUs (AMD EPYC), summing to 44 s.", "BoltzTraP2, band interpolation and Boltzmann transport, 3 runs (7 atoms, 7 bands): from 10 s (66 irreducible k-points) to 12 s (144 irreducible k-points) on 4 vCPUs (AMD EPYC), summing to 32 s.", "Together these used 16 vCPU-minutes."]}}